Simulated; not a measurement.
{"formula": "TaV2", "space_group": "Fd-3m", "property": "surface energy and work function", "of": {"face": "(1 0 0)", "terminations": ["Ta, with 2 V at 0.89 Å beneath it as cut", "2 V, with Ta at 0.89 Å beneath it as cut"]}, "method": {"name": "r²SCAN on a slab", "program": "dft", "known_error": "In our r²SCAN tests, work functions were 0.2 eV too low on average and up to 0.7 (37 faces of 16 crystals), and five elements' mean surface energies within 21% of measurement; compounds' are untested."}, "notes": ["The surface stress is rough: in our test on one face of a metal, it went from 0.8 to 1.9 N/m with the mesh and the thickness.", "The cut breaks 39.7 Ta–V (2.94 Å), 15.9 V–V (2.51 Å) and 7.9 Ta–Ta (3.07 Å) bonds per nm², for the two new faces together.", "The slab's two sides differ, so its energy and stress are their means, and any pair of numbers is in the order of the terminations.", "The slab is bare and stoichiometric. A learned potential (PET-OMat) chose its cut and starting positions, from which r²SCAN relaxed it, with its middle held. A reconstruction may have been missed, and no other thickness was tried.", "The values leave out spin–orbit coupling.", "The remaining notes are on the crystal's structure and ground state.", "A real form can lie above another if it is made at high pressure or temperature. DFT can also misrank two forms, as r²SCAN puts rutile above anatase, and hcp Co above bcc."], "values": {"mean_surface_energy_J_per_m2": 3.02, "work_function_eV": [4.02, 3.52], "mean_tensile_surface_stress_averaged_over_directions_N_per_m": 2.3, "outer_atoms_move_out_from_slab_middle_A": [{"Ta": -0.34}, {"V": -0.05}]}, "structure": {"origin_choice": 2, "cell": {"a": 7.099}, "sites": [["Ta", "8a", 0.125, 0.125, 0.125], ["V", "16d", 0.5, 0.5, 0.5]], "relaxed_in": "r²SCAN", "starting_structure": "a measured one from the Crystallography Open Database", "slab": {"atoms": 24, "thickness_A": 14.2, "surface_cell": {"a": 5.02, "b": 5.02, "gamma": 90.0}}}, "ground_state": {"method": "r²SCAN", "program": "dft", "energy_above_hull_meV_per_atom": 15, "magnetic_order": "none"}, "notes_on_the_results": {"notes": ["Relaxing forms new V–V bonds of 1.89 Å in place of severed ones.", "Another cut of this face gives 2.95 J/m².", "The remaining notes are on the crystal's structure and ground state.", "The crystal lies 15 meV per atom above another structure of this formula, one built by analogy in space group P6_3/mmc."]}, "run_times": {"this_property": ["The learned potential PET-OMat, screening and relaxations of candidate slabs, 3 runs (at most 112 atoms): from 47 s (1 face) to 2.6 min (7 faces) on 16 vCPUs (AMD EPYC), summing to 4.6 min.", "r²SCAN relaxation in a fixed cell, 5 runs (cell with vacuum): from 97 s (24 atoms, 64 k-points, 5 steps) to 17 min (60 atoms, 20 k-points, 10 steps) on 16 vCPUs (AMD EPYC), summing to 44 min.", "r²SCAN single point, 7 runs: from 42 s (24 atoms, 121 k-points, cell with vacuum) to 3.0 min (60 atoms, 42 k-points, cell with vacuum) on 16 vCPUs, summing to 11 min.", "r²SCAN single point, 3 runs (6 atoms): from 68 s (1,936 k-points) to 3.9 min (3,751 k-points) on 4 vCPUs (Intel Xeon), summing to 6.5 min.", "Together these used 16 vCPU-hours.", "These runs were for 5 cuts of its faces together."]}}